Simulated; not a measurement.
{"formula": "PtAuSb", "space_group": "C2/m", "property": "relaxed structure and formation energy", "method": {"name": "r²SCAN", "program": "our DFT code", "known_error": "On compounds other than oxides and halides in our tests, it missed measured formation enthalpies by 0.06 eV per atom and volumes by 1.6% on average. Its competing phases and elements may have used any of our builds. Put on one zero, their energies agreed within 0.13 meV per atom in nine of ten, but about one magnetic run in fifty ended in another state."}, "notes": ["A learned potential took the relaxation's first steps, and DFT finished it. No distortion of lower symmetry was looked for, except any that an order of spins or orbitals brings, so the crystal may be unstable against one.", "The values with spin–orbit coupling rest on a further run, with no atom moved. All the others leave it out. In our tests on six compounds, our DFT code and VASP differed by 0.01 eV per atom on average in the coupling's effect on the formation energy.", "The hull is built from a list of measured and predicted phases of these elements, in the same method. Most of those were relaxed by a learned potential and then loosely by DFT, which in a few left the potential's cell as it was.", "In our tests the cohesive energies of 22 transition metals missed by 0.4 eV per atom on average, and a compound carries its elements' errors in proportion.", "The states at the Fermi level are averaged over about 0.1 eV.", "The formation energy is relative to fcc Pt, fcc Au and rhombohedral Sb.", "Our list of phases has no other structure of this formula, so none was compared."], "values": {"formation_energy_eV_per_atom": -0.182, "energy_above_hull_meV_per_atom": 112, "cohesive_energy_eV_per_atom": 4.06, "band_gap_eV": 0.0, "states_at_fermi_level_per_eV_per_atom": 0.31, "unenhanced_sommerfeld_coefficient_mJ_per_K2_per_mol_of_atoms": 0.73, "density_g_per_cm3": 14.14, "volume_Å3_per_atom": 20.11, "magnetic_order": "none", "formation_energy_with_spin_orbit_eV_per_atom": -0.154, "band_gap_with_spin_orbit_eV": 0.0, "states_at_fermi_level_with_spin_orbit_per_eV_per_atom": 0.33, "dimensions_of_bonding": 3, "is_polar": false, "nearest_neighbours_Å": {"Pt–Sb": 2.66, "Pt–Au": 2.8}, "neighbours": {"Pt": "3 Sb (2 at 2.66 and 1 at 2.67 Å), 3 Au at 2.80 Å and 2 Pt at 2.91 Å", "Au": "3 Pt at 2.80 Å, 2 Sb at 2.82 Å and 2 Au at 2.95 and 3.35 Å", "Sb": "3 Pt (2 at 2.66 and 1 at 2.67 Å) and 2 Au at 2.82 Å"}, "shortest_distances_of_other_pairs_Å": {"Sb–Sb": 3.38}, "lowest_mixture_of_other_formulas": [{"formula": "Pt3Sb2", "space_group": "R32", "share_of_atoms": 0.417, "formation_energy_eV_per_atom": -0.387, "structure_is_from": "our own calculations"}, {"formula": "Au", "share_of_atoms": 0.333}, {"formula": "PtSb2", "space_group": "Pa-3", "share_of_atoms": 0.25, "formation_energy_eV_per_atom": -0.53, "structure_is_from": "the Materials Project"}], "energy_above_that_mixture_meV_per_atom": 112}, "structure": {"cell": {"a": 11.326, "b": 3.86, "c": 5.809, "beta": 108.18}, "sites": [["Pt", "4i", 0.2412, 0, 0.3074], ["Au", "4i", 0.4432, 0, 0.734], ["Sb", "4i", 0.1333, 0, 0.828]], "relaxed_in": "r²SCAN", "before_relaxation": {"source": "a calculated one from the Alexandria database", "space_group": "C2/m", "cell": {"a": 11.462, "b": 3.885, "c": 5.772, "beta": 106.82}, "sites": [["Pt", "4i", 0.2405, 0, 0.3113], ["Au", "4i", 0.4449, 0, 0.7311], ["Sb", "4i", 0.1335, 0, 0.8303]]}}, "notes_on_the_results": {"notes": ["No lower state came from starting with parallel spins."]}, "run_times": {"relaxation_and_ground_state": ["The learned potential PET-MAD, first guess at the structure, which DFT may not use (6 atoms): 10 s on 4 vCPUs (Intel Xeon).", "Our DFT code, r²SCAN single point, 5 runs (6 atoms): from 8 s (288 k-points, light settings) to 23 s (784 k-points) on 4 vCPUs (AMD EPYC), summing to 72 s.", "Our DFT code, r²SCAN relaxation, 2 runs (6 atoms): 17 s (784 k-points, 7 steps) and 28 s (360 k-points, 8 steps) on 16 vCPUs.", "Our DFT code, r²SCAN single point with band energies (6 atoms, 360 k-points, bands at 524 k-points): 15 s on 16 vCPUs (AMD EPYC).", "Our DFT code, r²SCAN single point with density of states (6 atoms, 240 k-points, 1,920-point k-mesh for the density of states): 11 s on 16 vCPUs (Intel Xeon).", "Our DFT code, r²SCAN+SOC single point with density of states (6 atoms, 240 k-points, 1,920-point k-mesh for the density of states): 32 s on 16 vCPUs (AMD EPYC).", "Together these used 33 vCPU-minutes."]}}